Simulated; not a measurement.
{"formula": "SrMn(SeO3)2", "space_group": "P2_1/c", "property": "surface energy and band edges", "of": {"face": "(0 1 1)", "termination": "O, with Mn at 0.83 Å beneath it as cut"}, "method": {"name": "r²SCAN+U (U = 1.7 eV on Mn) on a slab, with HSE06 for the band edges that are marked so", "program": "dft", "known_error": "Magnets with a gap are untested, and on ten faces of other crystals ionisation energies were on average 0.8 eV too low in r²SCAN and 0.4 eV off in HSE06, and up to 1.7 and 1.1 too low. No slab in those tests had a U."}, "notes": ["The slab was started in the crystal's magnetic order, and no other was tried at the face.", "The band edges are the crystal's own, and leave out the face's states in the gap.", "The moments are sizes, for each element's outermost atoms, however deep those lie. Each is within a sphere whose radius is about 0.4 of its atom's shortest bond, so a change in that bond at the face changes the value by that alone.", "The cut isn't flat, but goes round some atoms.", "The cut breaks 2.5 Mn–O (2.10 Å) and 2.5 Sr–O (2.47 Å) bonds per nm², for the two new faces together.", "With a U, the d or f electrons at a face may have several states, and no other was sought.", "The slab is bare and stoichiometric. A learned potential (PET-OMat) chose its cut and starting positions, from which r²SCAN+U relaxed it, with its middle held. A reconstruction may have been missed.", "The remaining notes are on the crystal's structure and ground state.", "In our tests on oxides, the gap in r²SCAN with a U missed measured ones by 0.5 eV on average, and was about as often too wide as too narrow.", "r²SCAN+U can choose the wrong magnetic order, or give one to a crystal that really has none."], "values": {"surface_energy_J_per_m2": 0.34, "ionisation_energy_eV": 5.76, "electron_affinity_eV": 1.88, "ionisation_energy_hse06_eV": 6.39, "electron_affinity_hse06_eV": 1.5, "gap_at_face_eV": 3.69, "filled_surface_states_above_valence_top_eV": 0.2, "tensile_surface_stress_averaged_over_directions_N_per_m": 0.1, "outer_atoms_move_out_from_slab_middle_A": {"O": -0.05}, "moment_within_spheres_of_topmost_atoms_μB": {"Mn": 4.11}, "their_moment_within_spheres_in_the_crystal_μB": {"Mn": 4.18}}, "structure": {"cell": {"a": 4.467, "b": 14.817, "c": 10.333, "beta": 111.58}, "sites": [["Sr", "4e", 0.2054, 0.1167, 0.4621], ["Mn", "4e", 0.0169, 0.1549, 0.7841], ["Se", "4e", 0.1414, 0.6981, 0.4288], ["Se", "4e", 0.4519, -0.0014, 0.2226], ["O", "4e", 0.0742, 0.5114, 0.7246], ["O", "4e", 0.0962, 0.2012, 0.243], ["O", "4e", 0.1273, 0.1998, 0.9893], ["O", "4e", 0.2318, 0.6885, 0.9391], ["O", "4e", 0.3452, 0.5328, 0.1108], ["O", "4e", 0.4608, 0.1157, 0.7623]], "relaxed_in": "r²SCAN+U (U = 1.7 eV on Mn)", "starting_structure": "a measured one from the Crystallography Open Database", "slab": {"atoms": 240, "thickness_A": 24.2, "surface_cell": {"a": 8.93, "b": 18.06, "gamma": 77.9}}}, "ground_state": {"method": "r²SCAN+U", "program": "dft", "energy_above_hull_meV_per_atom": 0, "magnetic_order": "antiferromagnetic"}, "run_times": {"this_property": ["The learned potential PET-OMat, first guess at the structure, which DFT may not use (80 atoms): 13 s on 4 vCPUs (AMD EPYC).", "The learned potential PET-OMat, screening and relaxations of candidate slabs, 5 runs: from 16 s (at most 96 atoms) to 13 min (at most 200 atoms, 6 faces) on 16 vCPUs, summing to 25 min.", "r²SCAN+U relaxation in a fixed cell, 5 runs (spin-polarised, cell with vacuum): from 93 s (80 atoms, 4 k-points, 6 steps) to 7.3 min (240 atoms, 2 k-points, 6 steps) on 16 vCPUs (AMD EPYC), summing to 23 min.", "r²SCAN+U relaxation in a fixed cell (240 atoms, 4 k-points, spin-polarised, cell with vacuum, 11 steps): 11 min on 32 vCPUs (AMD EPYC).", "r²SCAN+U single point, 12 runs (spin-polarised): from 38 s (80 atoms, 12 k-points) to 12 min (240 atoms, 6 k-points, cell with vacuum) on 16 vCPUs (AMD EPYC), summing to 41 min.", "r²SCAN+U single point with band energies, 4 runs (spin-polarised): from 22 s (80 atoms, 6 k-points, bands at 1 k-point) to 18 min (240 atoms, 6 k-points, bands at 11 k-points, cell with vacuum) on 16 vCPUs (AMD EPYC), summing to 26 min.", "r²SCAN+U single point with band energies (240 atoms, 6 k-points, bands at 14 k-points, spin-polarised, cell with vacuum): 19 min on 32 vCPUs (AMD EPYC).", "HSE06 single point with band energies (80 atoms, 4 k-points, bands at 2 k-points, spin-polarised): 2.6 min on 32 vCPUs (AMD EPYC).", "HSE06 single point, 3 runs (spin-polarised, cell with vacuum): from 6.4 min (80 atoms, 4 k-points) to 15 min (160 atoms, 2 k-points) on 16 vCPUs (AMD EPYC), summing to 36 min.", "Together these used 58 vCPU-hours.", "These runs were for 3 cuts of its faces together."]}}